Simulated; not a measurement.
{"formula": "Pd5Al", "space_group": "Pnma", "property": "relaxed structure and formation energy", "method": {"name": "r²SCAN", "program": "dft", "known_error": "On alloys and other crystals with few anions or none in our tests, it missed measured formation enthalpies by 0.05 eV per atom and volumes by 1.5% on average."}, "notes": ["A learned potential took the relaxation's first steps, and DFT finished it. No distortion of lower symmetry was looked for, except any that an order of spins or orbitals brings, so the crystal may be unstable against one.", "The hull is built from a list of measured and predicted phases of these elements, in the same method. Most of those were relaxed by a learned potential and then loosely by DFT, which in a few left the potential's cell as it was.", "In our tests the cohesive energies of 22 transition metals missed by 0.4 eV per atom on average, and a compound carries its elements' errors in proportion.", "The states at the Fermi level are averaged over about 0.1 eV.", "A label such as Pd1 counts that element's sites, in the structure's order.", "The formation energy is relative to fcc Pd (ferromagnetic in r²SCAN, unlike the real metal; the moments lower it by about 10 meV per atom) and fcc Al.", "Our list of phases has no other structure of this formula, so none was compared."], "values": {"formation_energy_eV_per_atom": -0.463, "energy_above_hull_meV_per_atom": 0, "cohesive_energy_eV_per_atom": 4.48, "band_gap_eV": 0.0, "states_at_fermi_level_per_eV_per_atom": 0.55, "unenhanced_sommerfeld_coefficient_mJ_per_K2_per_mol_of_atoms": 1.31, "density_g_per_cm3": 10.58, "volume_Å3_per_atom": 14.62, "magnetic_order": "none", "dimensions_of_bonding": 3, "is_polar": false, "nearest_neighbours_Å": {"Pd–Al": 2.54, "Pd–Pd": 2.69}, "neighbours": {"Pd1": "3 Al (2 at 2.54 and 1 at 2.73 Å) and 9 Pd at 2.71 to 2.90 Å", "Pd2": "1 Al at 2.56 Å and 11 Pd at 2.72 to 2.90 Å [cuboctahedron]", "Pd3": "10 Pd at 2.69 to 2.83 Å and 2 Al at 2.78 Å [cuboctahedron]", "Pd4": "1 Al at 2.55 Å and 11 Pd at 2.69 to 2.89 Å [cuboctahedron]", "Pd5": "3 Al (2 at 2.55 and 1 at 2.69 Å) and 9 Pd at 2.71 to 2.89 Å", "Al": "10 Pd at 2.54 to 2.78 Å"}, "shortest_distances_of_other_pairs_Å": {"Al–Al": 3.22}, "lowest_mixture_of_other_formulas": [{"formula": "Pd8Al", "space_group": "I4/mmm", "share_of_atoms": 0.667, "formation_energy_eV_per_atom": -0.302, "structure_is_from": "Alexandria"}, {"formula": "Pd13Al5", "space_group": "C2/m", "share_of_atoms": 0.333, "formation_energy_eV_per_atom": -0.714, "structure_is_by_analogy": true}], "energy_above_that_mixture_meV_per_atom": -23}, "structure": {"cell": {"a": 10.795, "b": 3.995, "c": 8.137}, "sites": [["Pd", "4c", 0.0431, 0.25, 0.2181], ["Pd", "4c", 0.0696, 0.25, 0.5719], ["Pd", "4c", 0.297, 0.25, 0.2152], ["Pd", "4c", 0.3157, 0.25, 0.8853], ["Pd", "4c", 0.3361, 0.25, 0.5444], ["Al", "4c", 0.0794, 0.25, 0.8863]], "relaxed_in": "r²SCAN", "before_relaxation": {"source": "a calculated one from the Materials Project", "space_group": "Pnma", "cell": {"a": 10.816, "b": 4.003, "c": 8.133}, "sites": [["Pd", "4c", 0.0435, 0.25, 0.2181], ["Pd", "4c", 0.0696, 0.25, 0.5725], ["Pd", "4c", 0.2972, 0.25, 0.2162], ["Pd", "4c", 0.3155, 0.25, 0.8863], ["Pd", "4c", 0.3357, 0.25, 0.5455], ["Al", "4c", 0.0792, 0.25, 0.8872]]}}, "notes_on_the_results": {"notes": ["The relaxed crystal is itself among the listed phases, one from the Materials Project, and the Materials Project or the COD lists a sample in its space group.", "No lower state came from starting with parallel or opposed spins."]}, "run_times": {"relaxation_and_ground_state": ["r²SCAN single point, 2 runs (24 atoms): 62 s (108 k-points, light settings) and 2.1 min (36 k-points, spin-polarised) on 4 vCPUs (Intel Xeon).", "r²SCAN single point, 13 runs: from 14 s (24 atoms, 108 k-points, spin-polarised, light settings) to 2.8 min (48 atoms, 54 k-points, spin-polarised, light settings) on 16 vCPUs, summing to 15 min.", "r²SCAN relaxation (24 atoms, 120 k-points, 5 steps): 1.7 min on 16 vCPUs (Intel Xeon).", "r²SCAN single point with band energies (24 atoms, 120 k-points, bands at 120 k-points): 60 s on 16 vCPUs (Intel Xeon).", "Together these used 5.0 vCPU-hours."]}}